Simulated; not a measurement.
{"formula": "Na2Fe3Cl8", "space_group": "R-3", "property": "band gap and magnetic moments under pressure", "method": {"name": "r²SCAN+U (U = 2.5 eV on Fe), from cells of slightly less and more volume with the shape and atoms relaxed, at 0 K", "program": "dft", "known_error": "In our tests of r²SCAN on nine mostly stiff crystals without moments, the gap's dE/d ln V was on average 1.0 eV from the measured one and its dE/dP 7 meV per GPa, though a soft crystal's error per GPa can be many times that, and those tests say nothing of a magnet's slopes."}, "notes": ["The remaining notes are on the crystal's structure and ground state.", "In our tests on five chlorides and bromides, the gap in r²SCAN with a U was up to 1.5 eV too narrow.", "r²SCAN+U can choose the wrong magnetic order, or give one to a crystal that really has none.", "With a U, an order of the d orbitals can distort a crystal far more than it really does."], "caution": "Some of these results are doubtful; see the notes after them.", "values": {"gap_slope_with_pressure_meV_per_GPa": null, "gap_slope_with_log_volume_eV": null, "least_direct_gap_slope_with_log_volume_eV": 0.57, "log_moment_slope_with_log_volume": 0.0, "hydrostatic_bulk_modulus_GPa": 28.1}, "structure": {"cell": {"a": 7.317, "c": 19.52}, "sites": [["Na", "6c", 0, 0, 0.3411], ["Fe", "9d", 0.5, 0, 0.5], ["Cl", "6c", 0, 0, 0.096], ["Cl", "18f", 0.0158, 0.5004, 0.905]], "relaxed_in": "r²SCAN+U (U = 2.5 eV on Fe)", "starting_structure": "a calculated one, made by putting other elements into a structure from the Materials Project or the Crystallography Open Database and relaxing it with the learned potential PET-OMat"}, "ground_state": {"method": "r²SCAN+U", "program": "dft", "energy_above_hull_meV_per_atom": 0, "band_gap_eV": 3.29, "magnetic_order": "antiferromagnetic", "kind_of_order_is_decided_in_this_method": false}, "notes_on_the_results": {"notes": ["With 2% less and more volume (steps of 0.02 in ln V), and the shape and atoms relaxed, in the same magnetic order, the pressure changes by +0.59 and −0.54 GPa, which is a bulk modulus of 28.1 GPa. Each 1% of volume changes a by 0.31% and c by 0.38%.", "The r²SCAN+U gap changes by −31 meV when squeezed and by +20 meV when stretched. Those make no single slope, as the bottom of the conduction bands moves to another k-point when stretched. The squeezed side alone gives a dE/d ln V of 1.54 eV and the stretched side 1.02, and neither counts as a result.", "The least direct gap changes by −12 meV when squeezed and by +10 meV when stretched, so its dE/d ln V is 0.57 eV and its dE/dP is −20.1 meV per GPa.", "The integral of the spin density's size, which is 0.93 μB per atom, changes by 0.00% when squeezed and by 0.00% when stretched, so d ln m/d ln V is 0.00.", "A slope of under 1 eV in the volume is within the method's error, so even its sign is unsure.", "The remaining notes are on the crystal's structure and ground state.", "The crystal's relaxation began in space group R-3m with 13 atoms in the primitive cell, and didn't keep that symmetry.", "The magnetic order is undecided, since the lowest states are too close to rank with confidence."]}, "run_times": {"this_property": ["r²SCAN+U relaxation in a fixed cell, 5 runs (26 atoms, 64 k-points, spin-polarised): from 22 s (1 step) to 1.9 min (4 steps) on 16 vCPUs (Intel Xeon), summing to 4.8 min.", "r²SCAN+U single point with band energies, 3 runs (26 atoms, 64 k-points, bands at 8 k-points, spin-polarised): 19 to 31 s each on 16 vCPUs (Intel Xeon), summing to 79 s.", "Together these used 98 vCPU-minutes."]}}